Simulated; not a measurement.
{"formula": "ScN", "space_group": "Fm-3m", "property": "point defect", "of": {"defect": "Mg on Sc's site"}, "method": {"name": "HSE06 supercell at one k-point, with the atoms relaxed from where r²SCAN left them after a search in PBEsol, and corrected for its size, with r²SCAN's changes of energy in a larger supercell of 128 atoms", "program": "VASP 6.6.1, with our DFT code for the band gap and the permittivities, and pydefect 0.10.1 for the correction", "known_error": "Only two deep acceptors' levels were checked, which were 0.06 and 0.13 eV deeper than measured; those tests had no larger supercell and no relaxation in the hybrid."}, "notes": ["Charges from +1 to −1 were calculated, in a supercell of 54 atoms whose images lie 9.5 Å apart. There, at one mean-value k-point, away from Γ, VASP relaxed six defect structures with PBEsol, and then, with r²SCAN, the best at each charge that the defect held. A relaxation stops, often at its first step in the second functional, once it is predicted to gain under 4 meV more in the first or 8 meV in the second, and that gain is counted. One that runs out of steps may have up to 50 meV left. The size correction (after Kumagai and Oba) uses a static permittivity of 50.", "Only the nearest neighbours are listed, so longer bonds may be left out.", "A shallow level's depth isn't the hybrid's own, since the model takes its mass and permittivity from the study in r²SCAN."], "caution": "Some of these results are doubtful; see the notes after them.", "values": {"host_band_gap_eV": 0.92, "stable_charges": [0, -1], "transition_levels": [{"charges": "0/-1", "above_valence_band_eV": 0.0, "below_conduction_band_eV": 0.92, "kind": "shallow acceptor"}]}, "structure": {"cell": {"a": 4.498}, "sites": [["Sc", "4a", 0, 0, 0], ["N", "4b", 0.5, 0.5, 0.5]], "relaxed_in": "r²SCAN", "starting_structure": "a measured one from the Crystallography Open Database"}, "ground_state": {"method": "r²SCAN", "program": "our DFT code", "energy_above_hull_meV_per_atom": 0, "magnetic_order": "none"}, "notes_on_the_results": {"notes": ["VASP then relaxed the perfect cell and two of the defect's structures in HSE06, on the same lattice. The perfect cell's atoms hardly moved. The valence-band top is the perfect cell's highest level, moved by r²SCAN's step from its k-point to the true top, and the gap of 0.9 eV is HSE06's by our DFT code.", "With r²SCAN, VASP also relaxed the states that are stable or nearly so in a larger supercell, of 128 atoms whose images lie 12.7 Å apart, and corrected them likewise. That changed their energies by −0.06 eV at −1. HSE06 wasn't run in that cell, and its energies at those charges are given the same changes.", "As the Fermi level rises through the gap, the defect's charge goes from 0 to −1. (0/−1) is shallow: no deeper state of its hole was found, and a hydrogen-like model with a calculated band mass of 0.53 free-electron masses binds it by under 0.01 eV. No positive state was found to be stable in the gap.", "Counting from the valence-band top, the study from r²SCAN's energies, in the same gap, has (0/−1) shallow, under 0.01 eV from the valence-band top by a hydrogen-like model.", "At a charge of −1, it has 6 N at 2.29 Å, where Sc had 6 N at 2.25 Å.", "In HSE06 some of the charge is in a band at a charge of 0, so that state is left out.", "The defect's own relaxation in HSE06 gained 0.00 eV at −1.", "These further numbers aren't settled. A state at a charge of 0 isn't counted, since some of the charge is in a band. If it is counted, then by HSE06's own states, at 0 and −1, (0/−1) lies 0.26 eV inside the valence band. The energy of so spread a hole depends on the cell. At its one k-point, the perfect crystal's highest filled level lies 0.51 eV below the valence-band top, and the hole gains up to 0.21 eV by exchange with itself.", "The remaining notes are on the crystal's structure and ground state.", "In r²SCAN, a gap as narrow as this crystal's is often half the real one, or less."]}, "run_times": {"this_property": ["Our DFT code, r²SCAN single point (2 atoms, 7×7×7 k-mesh): 4 s on 4 vCPUs (AMD EPYC).", "Our DFT code, HSE06 single point with band energies (2 atoms, 9×9×9 k-mesh, bands at 1 k-point): 7 s on 16 vCPUs (AMD EPYC).", "Our DFT code, r²SCAN single point with band energies (2 atoms, 9×9×9 k-mesh, bands at 4 k-points): 3 s on 4 vCPUs (AMD EPYC).", "Our DFT code, r²SCAN DFPT Γ-point phonons, permittivity and Born charges with their ground state (2 atoms, 10×10×10 k-mesh, 14×14×14 k-mesh for the density and further k-points of its own for the field's response): 13 s on 4 vCPUs (AMD EPYC).", "pydefect, finite-size charge corrections, 8 runs: 2 to 3 s each on 4 vCPUs (AMD EPYC), summing to 21 s.", "Its runs, timed or not, include those on the perfect crystal, and the semilocal search for the defect's structures."]}}